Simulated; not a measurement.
{"material": "Pm-3m TbHg(100) on Pnma CsPbBr₃(010)", "family": "metals on semiconductors and insulators", "design": {"substrate": "CsPbBr3", "film": "TbHg", "fit": 1}, "method": "One abrupt interface between two stoichiometric slabs in vacuum, at 0 K, with the film strained to the substrate. Indices are on the axes of each space group's standard setting. Each crystal was relaxed beforehand in r²SCAN+rVV10 in VASP. The learned potential PET-MAD ranked its faces and endings, and with D3 chose the arrangement, and but for magnetic metals and some other magnets set the film's thinning and inner displacements and each slab's far face, which DFT holds as they are. r²SCAN+rVV10 in our DFT code (PAW, 480 eV, dipole correction) relaxed up to 6 Å on each side of the interface, and the same atoms of each slab alone, for up to three pairs of endings. The values are those of the pair with the highest work of separation less the cost of its two cuts, which is the potential's less what the bare slabs gain in DFT. Band edges are those of the unstrained bulk crystals in HSE06, plus any spin–orbit shift, lined up by the atoms' potentials in each slab's middle, and followed to the interface along any field there. The spin–orbit shifts of CsPbBr₃ are HSE06's own, on that build. They're how far the whole zone's edges move, against the mean potential, when the coupling is turned on.", "check_against_measurements": {"summary": "The barriers were compared with published measurements on 249 pairs, whatever face was measured and with a pair's two barriers related by its measured gap, and were 0.45 eV off for electrons and 0.53 for holes (root mean square), with the largest misses on wide gaps. Their differences between two substrates under one metal beat predicting none, though for electrons only narrowly without the gaps of over 5 eV, but those between two metals on one substrate didn't: they were 0.44 eV off against 0.38, though 70% of those measured at 0.2 eV or more had the right sign. The works were compared with those of 62 pairs, mostly from liquid drops on ceramics or glass and then raised by 28% (the median by which the solid metals' calculated surface energies exceed their liquids' measured surface tensions), and were 0.76 J/m² too high on average, most of all on nitrides, SiC and diamond, and their differences were worse than predicting none (1.04 against 0.54 J/m²). The dipole is unchecked. Where two metals' barriers were calculated to differ by 0.65 eV or more, the measured difference was typically a third of that, so a ranking of metals is the calculation's, and may not hold in real contacts. The 25 electron barriers that were calculated at 0.6 eV or less, with 1.5 eV or more for holes, were 0.5 eV too low on average. About a fifth of the library was added after this comparison: most of its magnets, ordered alloys and semimetals, every crystal of over 24 atoms, and those with Pr, Nd or a noble gas. Eleven electron barriers with those metals, seven of them Cr's, were then 0.77 eV off, or 0.43 without Cr on BN, which was 2.2 eV too low. Three more were stopped unfinished.", "properties": {"electron barrier": {"bar": "missed, with an error in a change of substrate of 0.63 eV, against a bar of 0.40 and 1.31 for predicting no change", "least_change_taken_as_resolved": "0.65 eV"}, "hole barrier": {"bar": "missed, with an error in a change of substrate of 0.80 eV, against a bar of 0.40 and 1.71 for predicting no change", "least_change_taken_as_resolved": "0.8 eV"}}, "failed": {"a barrier's change between two metals on one substrate": "an error of 0.44 eV, against a bar of 0.40 and 0.38 for predicting no change", "work of separation": "an error in a change of 1.04 J/m², against a bar of 0.45 and 0.54 for predicting no change"}}, "known_limit": "Against measurements of liquid metals on crystals with a gap, this method's works of separation did worse than predicting no change. They are those of ideal, clean faces, and can be many times the measured ones, above all on diamond, SiC and nitrides. Where our DFT code holds a lanthanide's 4f shell in the core, it uses pslibrary's PAW files with an added f projector. That projector was set by agreement with VASP, so a repeat in VASP isn't wholly independent.", "warnings": ["The 4f electrons of Tb are held in the core, as for a trivalent atom, by pslibrary's PAW files with an added f projector that was set by agreement with VASP.", "Nothing tests how far the two crystals would react in time, or whether this interface could be grown. Other faces, endings or oxygen contents can give very different values."], "caution": "Some of these results are doubtful; see the notes after them.", "substrate": {"formula": "CsPbBr3", "space_group": "Pnma", "lattice_lengths_A": [8.429, 11.757, 7.938], "face": "(010)", "cells_in_the_ending": 1, "outer_planes_before_relaxing": "Br₂, Pb₂ at 0.4 Å, Br₂ at 0.8 Å", "on_the_relaxed_bare_face": "each element's outermost atom lies at a depth of 0.0 Å for Br, 0.2 Å for Pb and 3.1 Å for Cs", "hse06_gap_eV": 1.47, "r2scan_rvv10_gap_without_spin_orbit_coupling_eV": 2.33, "spin_orbit_coupling_included": true, "bare_ionisation_energy_eV": 5.86, "bare_electron_affinity_eV": 4.39}, "film": {"formula": "TbHg", "space_group": "Pm-3m", "lattice_lengths_A": [3.695, 3.695, 3.695], "face": "(100)", "cells_in_the_ending": 1, "outer_planes_before_relaxing": "Tb, Hg at 1.8 Å", "on_the_relaxed_bare_face": "each element's outermost atom lies at a depth of 0.0 Å for Tb and 1.6 Å for Hg", "note": "The lattice lengths are the unstrained crystal's, and the bare levels the strained film's.", "bare_work_function_eV": 3.37}, "fit": "5 cells of TbHg(100) on 1 of CsPbBr₃(010), with [02-1] along [001], in 66.9 Å² and 80 atoms; the film is strained by +2.0% and −3.9% in the plane and +1.5% along its normal", "values": {"electron_barrier_eV": 0.13, "hole_barrier_eV": 1.35, "work_of_separation_J_per_m2": 1.92, "shortest_distance_across_A": 2.84, "interface_dipole_eV": -1.15}, "standard_errors": {}, "definitions": {"electron_barrier_eV": "The substrate's conduction edge less the Fermi level.", "hole_barrier_eV": "The Fermi level less the substrate's valence edge.", "work_of_separation_J_per_m2": "The energy to part the interface into two relaxed slabs, with the film still strained.", "shortest_distance_across_A": "The shortest distance between an atom of the substrate and one of the film.", "interface_dipole_eV": "How far joining raises the film's levels against the substrate's, from where a common vacuum level puts them."}, "search": ["the learned potential PET-MAD, with D3's dispersion, relaxed 32 placings of 4 pairs of endings, and has a work of separation of 1.85 J/m² for this one", "CsPbBr₃ ends, before relaxing and in one cell of its face, in Br₂, Pb₂ at 0.4 Å, Br₂ at 0.8 Å", "TbHg ends, before relaxing and in one cell of its face, in Tb, Hg at 1.8 Å", "the potential has no spin, and was given Y in place of Tb"], "other_endings": null, "bonding": "shortest distance across 2.84 Å (Tb–Br, the film's atom first); contacts within 1.17 times their covalent radii and 0.7 Å of both atoms' shortest: Tb–Br 13.5 per nm² at 2.84–3.19 Å, Tb–Pb 7.5 per nm² at 3.01–3.45 Å", "structure": {"cell_A": [[7.938, 0.0, 0.0], [0.0, 8.429, 0.0], [0.0, 0.0, 50.4]], "symbols": "Cs Cs Br Br Br Br Pb Pb Br Br Cs Cs Br Br Br Br Pb Pb Br Br Cs Cs Br Br Br Br Pb Pb Br Br Cs Cs Br Br Br Br Pb Pb Br Br Hg Tb Hg Tb Hg Tb Hg Tb Hg Tb Hg Tb Hg Tb Hg Tb Hg Tb Hg Tb Hg Tb Hg Tb Hg Tb Hg Tb Hg Tb Hg Tb Hg Tb Hg Tb Hg Tb Hg Tb", "substrate_atoms": 40, "positions_from_the_learned_potential_A": [[4.01, 7.87, 7.42], [7.91, 3.66, 7.42], [3.62, 4.26, 7.13], [0.33, 0.03, 7.13], [5.49, 1.66, 9.73], [6.42, 5.88, 9.74], [3.96, 4.21, 10.06], [0.01, 8.42, 10.05], [2.47, 6.78, 10.52], [1.5, 2.57, 10.52], [3.79, 0.58, 13.09], [0.18, 4.8, 13.09], [4.48, 4.18, 13.09], [7.43, 8.4, 13.09], [1.51, 2.56, 15.62], [2.46, 6.78, 15.62], [0.0, 0.0, 16.03], [3.97, 4.21, 16.03], [6.43, 5.87, 16.43], [5.48, 1.65, 16.43], [4.15, 7.85, 18.97], [7.76, 3.63, 18.97], [3.46, 4.25, 18.97], [0.51, 0.03, 18.97], [5.48, 1.65, 21.5], [6.43, 5.87, 21.5], [3.97, 4.21, 21.9], [0.0, 0.0, 21.9], [2.46, 6.78, 22.31], [1.51, 2.56, 22.31], [3.79, 0.59, 24.65], [0.13, 4.87, 24.59], [4.54, 4.15, 24.79], [7.52, 8.33, 24.94], [1.77, 2.66, 26.93], [2.91, 5.04, 28.85], [0.84, 8.17, 28.82], [6.97, 1.86, 27.3], [6.7, 4.95, 28.2], [4.78, 8.13, 28.17], [0.95, 8.24, 43.27], [1.75, 2.34, 41.58], [0.96, 8.26, 39.69], [1.75, 2.35, 37.81], [0.95, 8.25, 35.93], [1.74, 2.33, 34.1], [0.92, 0.05, 32.12], [1.76, 2.48, 29.82], [2.54, 4.87, 43.27], [3.33, 7.4, 41.58], [2.54, 4.89, 39.69], [3.34, 7.41, 37.81], [2.54, 4.88, 35.93], [3.31, 7.4, 34.06], [2.58, 4.81, 32.4], [3.29, 7.46, 30.43], [5.71, 6.55, 43.27], [6.51, 0.66, 41.58], [5.72, 6.57, 39.69], [6.51, 0.66, 37.81], [5.72, 6.56, 35.93], [6.45, 0.66, 34.05], [5.68, 6.53, 32.15], [6.33, 0.65, 30.38], [7.3, 3.18, 43.27], [0.16, 5.71, 41.58], [7.31, 3.2, 39.69], [0.16, 5.72, 37.81], [7.3, 3.19, 35.93], [0.16, 5.77, 34.09], [7.48, 3.11, 32.03], [0.21, 5.71, 30.5], [4.13, 1.5, 43.27], [4.92, 4.03, 41.58], [4.13, 1.51, 39.69], [4.92, 4.03, 37.81], [4.13, 1.51, 35.93], [5.0, 3.99, 34.08], [3.92, 1.7, 31.94], [5.12, 4.05, 30.37]], "relaxed_positions_A": [[4.01, 7.87, 7.42], [7.91, 3.66, 7.42], [3.62, 4.26, 7.13], [0.33, 0.03, 7.13], [5.49, 1.66, 9.73], [6.42, 5.88, 9.74], [3.96, 4.21, 10.06], [0.01, 8.42, 10.05], [2.47, 6.78, 10.52], [1.5, 2.57, 10.52], [3.79, 0.58, 13.09], [0.18, 4.8, 13.09], [4.48, 4.18, 13.09], [7.43, 8.4, 13.09], [1.51, 2.56, 15.62], [2.46, 6.78, 15.62], [0.0, 0.0, 16.03], [3.97, 4.21, 16.03], [6.43, 5.87, 16.43], [5.48, 1.65, 16.43], [4.15, 7.85, 18.97], [7.76, 3.63, 18.97], [3.46, 4.25, 18.97], [0.51, 0.03, 18.97], [5.48, 1.65, 21.5], [6.43, 5.87, 21.5], [3.97, 4.21, 21.9], [0.0, 0.0, 21.9], [2.46, 6.78, 22.31], [1.51, 2.56, 22.31], [3.81, 0.6, 24.63], [0.14, 4.88, 24.61], [4.53, 4.17, 24.78], [7.52, 8.36, 24.94], [1.78, 2.65, 26.92], [2.87, 5.04, 28.88], [0.84, 8.17, 28.8], [6.99, 1.82, 27.28], [6.64, 4.95, 28.15], [4.76, 8.18, 28.11], [0.95, 8.23, 43.21], [1.75, 2.34, 41.52], [0.96, 8.25, 39.64], [1.75, 2.34, 37.75], [0.96, 8.24, 35.87], [1.74, 2.34, 34.09], [0.97, 0.13, 32.08], [1.78, 2.47, 29.85], [2.54, 4.86, 43.21], [3.34, 7.39, 41.52], [2.55, 4.88, 39.64], [3.34, 7.4, 37.75], [2.54, 4.87, 35.87], [3.32, 7.43, 34.01], [2.55, 4.78, 32.44], [3.28, 7.49, 30.43], [5.71, 6.55, 43.21], [6.51, 0.65, 41.52], [5.72, 6.57, 39.64], [6.51, 0.66, 37.75], [5.72, 6.56, 35.87], [6.47, 0.67, 34.04], [5.69, 6.54, 32.15], [6.29, 0.57, 30.43], [7.3, 3.18, 43.21], [0.16, 5.71, 41.52], [7.31, 3.19, 39.64], [0.16, 5.71, 37.75], [7.31, 3.18, 35.87], [0.15, 5.76, 34.05], [7.49, 3.01, 32.0], [0.2, 5.69, 30.49], [4.13, 1.49, 43.21], [4.92, 4.02, 41.52], [4.13, 1.51, 39.64], [4.92, 4.03, 37.75], [4.13, 1.5, 35.87], [5.0, 3.97, 34.06], [3.91, 1.75, 31.94], [5.16, 4.07, 30.4]], "largest_force_eV_per_A": 0.023}, "notes_on_the_results": {"warnings": ["Alone, the slab of CsPbBr₃ carries a field, by which its bare levels were moved 0.14 eV.", "The joined cell has rearranged, moving an atom of Pb in CsPbBr₃ by 3.9 Å, and another search could end elsewhere.", "The crystals have begun to react or mix, and the values include that. These atoms have lost at least half of their shortest bonds to their own crystal, and are bonded to the other: 3 Br of CsPbBr₃ (from Pb to Tb) and 1 Pb of CsPbBr₃ (from Br to Tb).", "The calculated cell of CsPbBr₃ differs in shape from its measured one by over 5%, so the fit and the strains may not be the real crystal's.", "The comparison with measurements had no search of the whole zone, and took every spin–orbit shift from r²SCAN, so it doesn't test how the edges of CsPbBr₃ are found here."], "why_null": "Values of other_endings that aren't known to be sound are left out."}, "run_times": ["structure search with the learned potential PET-MAD and D3 (80 atoms): 166 s on 16 vCPUs (AMD EPYC).", "r²SCAN+rVV10 potentials and edges of a bulk crystal in our DFT code (20 atoms): 8 s on 16 vCPUs (AMD EPYC).", "HSE06 band edges of a bulk crystal in our DFT code (20 atoms): 24 s on 60 vCPUs (AMD EPYC).", "r²SCAN+rVV10 relaxation of a slab in our DFT code, 5 runs (40 to 80 atoms): 32 to 447 s each on 16 vCPUs (Intel Xeon).", "r²SCAN+rVV10 single point of a slab in our DFT code, 5 runs (40 to 80 atoms): 29 to 544 s each on 16 vCPUs (AMD EPYC, Intel Xeon).", "r²SCAN+rVV10 relaxation of a slab in our DFT code, 2 runs (40 atoms): 119 to 325 s each on 16 vCPUs (Intel Xeon).", "r²SCAN+rVV10 single point of a slab in our DFT code, 2 runs (40 atoms): 296 to 324 s each on 16 vCPUs (Intel Xeon).", "HSE06 band edges of CsPbBr₃, at listed points and over the zone, in our DFT code (20 atoms): 19 s on 16 vCPUs (AMD EPYC).", "HSE06 band edges of CsPbBr₃ over the zone, without and with spin–orbit coupling, each started from r²SCAN, in our DFT code (20 atoms): 194 s on 16 vCPUs (Intel Xeon)."]}